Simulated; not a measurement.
{"formula": "InTiF4", "space_group": "C2/c", "property": "magnetic ground state among collinear orders", "method": {"name": "r²SCAN+U (U = 1.4 eV on Ti)", "program": "dft", "known_error": "On oxides and halides with a U in our tests, it told rightly whether a magnet has a net moment or is an antiferromagnet in 158 of 184, missed measured ordered moments by 0.3 μB on average, and gave an order to 10 of 11 that really have none. Its competing phases and elements may have used any of our builds. Put on one zero, their energies agreed within 0.13 meV per atom in nine of ten, but about one magnetic run in fifty ended in another state."}, "notes": ["The moments are spins alone, and a site's is that within a sphere whose radius is about 0.4 of its atom's shortest bond.", "In our tests on five chlorides and bromides, the gap in r²SCAN with a U was up to 1.5 eV too narrow. We have tested no fluoride, whose gap may be several eV too narrow.", "A U can give moments to a compound with one d electron that really has none, as it does the metal SrVO₃, and VO₂, whose ions really pair."], "caution": "Some of these results are doubtful; see the notes after them.", "structure": {"cell": {"a": 13.225, "b": 5.167, "c": 5.621, "beta": 107.71}, "sites": [["In", "4e", 0, 0.2304, 0.25], ["Ti", "4c", 0.25, 0.25, 0], ["F", "8f", 0.1102, 0.3936, 0.9392], ["F", "8f", 0.207, 0.0546, 0.6734]], "relaxed_in": "r²SCAN+U (U = 1.4 eV on Ti)", "starting_structure": "a calculated one from the Open Quantum Materials Database"}, "values": {"magnetic_order": "ferromagnetic", "kind_of_order_is_decided_in_this_method": false, "net_moment_μB_per_formula_unit": 1.0, "magnetisation_T": 0.13, "site_moments_μB": {"Ti": 0.72}, "list_of_orders": [{"order": "parallel spins", "energy_meV_per_magnetic_atom": 0}, {"order": "spins opposed in none of the Ti–Ti pairs at 3.82 Å, none at 5.17 Å and all at 6.35 Å", "energy_meV_per_magnetic_atom": 0.0}, {"order": "spins opposed in half of the Ti–Ti pairs at 3.82 Å, all at 5.17 Å and none at 6.35 Å", "energy_meV_per_magnetic_atom": 0.7}, {"order": "spins opposed in half of the Ti–Ti pairs at 3.82 Å, all at 5.17 Å and all at 6.35 Å", "energy_meV_per_magnetic_atom": 0.7}, {"order": "spins opposed in all of the Ti–Ti pairs at 3.82 Å, none at 5.17 Å and none at 6.35 Å", "energy_meV_per_magnetic_atom": 1.3}]}, "ground_state": {"method": "r²SCAN+U", "program": "dft", "energy_above_hull_meV_per_atom": 0}, "notes_on_the_results": {"notes": ["By their coarse meshes of k-points, the list's energies can be several meV off.", "The magnetic order is undecided, since the lowest states are too close to rank with confidence. One of them has opposed spins and no net moment, and the values are for another. The pairs that F bridges at over 140° are Ti–F–Ti at 3.82 Å (142°).", "This is the lowest state found from 15 collinear starts. The list's distances and energies, per Ti, are from rougher runs with fewer k-points, on the structure relaxed from parallel spins. With the full k-points, and relaxed only where that promised a gain, the best other state lies within 0.1 meV per Ti of it. In the rougher runs, an opposed order at +1.3 meV per Ti has a gap in r²SCAN+U that is 0.38 eV wider than parallel spins'. The list leaves out further states, from +0.8 up.", "The electrons with a U may settle in several states, and this is the lowest that a search found in this cell."]}}